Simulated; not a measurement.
{"material": "amorphous Al₂Ca₂O₅ on Si", "family": "amorphous insulators on silicon, germanium and other cubic channels", "design": {"channel": "Si", "host": "Al", "guest": "Ca", "share": 0.5, "nitrogen": 0}, "what": "one cell of amorphous Al₂Ca₂O₅", "formula": "Al26Ca26O65", "method": "Quenched from the melt with the learned potential PET-MAD, which also gave the vibrations, and relaxed with its cell in r²SCAN (our DFT code). The gap with vibrations is from one snapshot, so its difference from the gap at rest is noisy. A gap is at Γ. It passes over one filled level for every 20 anions, and up to as many empty ones that are spread over fewer than ten atoms. Our DFT code is version 0.2.0, and VASP is version 6.6.1, in our patched build r10. PET-MAD gives forces in two ways, as the gradient of its energy and by a quicker direct prediction, which needn't agree with it. This cell was quenched with the gradient, and the glasses in the method's own check against measurements with the direct forces. The optical permittivity is from r²SCAN in VASP.", "check_against_measurements": {"summary": "This method failed its check, against internal photoemission from one group on 12 channels and photoemission from seven groups on silicon. Between channels, a change in the insulator's conduction edge over the channel's valence edge was 0.68 eV off (root mean square), where 0.5 was allowed and predicting no change gives 0.70. A change of insulator was 0.69 eV off for electrons, against 0.64, and 0.87 for holes, against 0.92. Without silica, both were about twice as far off as predicting no change. Against internal photoemission, the conduction edges of insulators other than silica lay 0.5 eV too low on silicon, on average, and 0.5 eV too high on germanium. Barriers for holes were 0.7 eV too high on average, and Al₂O₃'s and HfO₂'s on silicon 0.9 to 2.3 eV too high. Nine of the alloy channels weren't compared, SiGe among them. The channel's gap, which the barrier for electrons subtracts, is unchecked, as are the density, the permittivity and the bonds.", "properties": {}}, "caveats": ["By our own rule, a cell is partly crystallised if its cations' strongest Bragg peak is over half a perfect crystal's. Glassy ones have 0.15 to 0.4 of it, and some lie between.", "The hybrid's gaps of these glasses can miss those of real films by about 2 eV either way. Silica's is 9.9 eV against a measured 8.9 (Afanas'ev and Stesmans, 2000)."], "quench_ps": 13.8, "partly_crystallised": false, "density_g_cm3": 2.8, "optical_permittivity_zz": 2.815, "gap_ev": {"r2scan": 3.927, "hse06": 4.897, "dielectric_dependent_pbe0": 6.577, "dielectric_dependent_pbe0_with_vibrations": 6.079}, "cations": {"Al": {"anions_around": 4.038, "median_bond_angstrom": 1.765}, "Ca": {"anions_around": 5.538, "median_bond_angstrom": 2.379}}, "largest_force_left_ev_angstrom": 0.04, "structure_from_learned_potential": {"lattice_angstrom": [[11.854, 0.0, 0.0], [0.0, 11.854, 0.0], [0.0, 0.0, 11.854]], "sites_fractional": [["O", 0.0439, 0.2003, 0.6248], ["O", 0.1023, 0.8685, 0.9199], ["O", 0.7991, 0.2793, 0.4326], ["Ca", 0.0553, 0.5705, 0.6629], ["Al", 0.0728, 0.2476, 0.0348], ["O", 0.8884, 0.5454, 0.1542], ["O", 0.3225, 0.1233, 0.9522], ["Al", 0.4696, 0.042, 0.1958], ["Ca", 0.1497, 0.0252, 0.5641], ["Al", 0.2521, 0.6053, 0.4921], ["O", 0.975, 0.7481, 0.2973], ["Al", 0.9567, 0.8431, 0.9357], ["Al", 0.3518, 0.9751, 0.6962], ["O", 0.7148, 0.8699, 0.14], ["Al", 0.5799, 0.5547, 0.7604], ["O", 0.1416, 0.1231, 0.382], ["Al", 0.3711, 0.4301, 0.641], ["Ca", 0.7804, 0.6944, 0.2191], ["Al", 0.9934, 0.305, 0.7141], ["Al", 0.0428, 0.7846, 0.429], ["O", 0.5155, 0.5538, 0.8918], ["O", 0.7289, 0.1924, 0.2159], ["O", 0.86, 0.5672, 0.7119], ["O", 0.8373, 0.0125, 0.7019], ["Al", 0.9063, 0.8809, 0.6751], ["Ca", 0.7311, 0.6311, 0.5456], ["O", 0.8708, 0.9517, 0.9736], ["O", 0.9697, 0.7525, 0.0586], ["O", 0.392, 0.3294, 0.7502], ["O", 0.9256, 0.0672, 0.3392], ["O", 0.9433, 0.2887, 0.0841], ["Al", 0.2257, 0.1732, 0.273], ["O", 0.1775, 0.3405, 0.9829], ["Ca", 0.1707, 0.0262, 0.015], ["Ca", 0.6238, 0.2527, 0.3691], ["O", 0.1499, 0.1818, 0.1461], ["Ca", 0.4826, 0.0238, 0.94], ["Ca", 0.1562, 0.2986, 0.4837], ["O", 0.3292, 0.9419, 0.5515], ["O", 0.184, 0.7365, 0.1726], ["O", 0.8185, 0.6032, 0.9401], ["O", 0.3375, 0.7094, 0.5498], ["O", 0.0553, 0.9101, 0.6881], ["O", 0.6283, 0.8808, 0.9154], ["Ca", 0.5418, 0.7521, 0.0293], ["Al", 0.7266, 0.9408, 0.0078], ["Ca", 0.4414, 0.185, 0.6285], ["O", 0.5762, 0.1395, 0.5126], ["O", 0.1081, 0.6556, 0.4728], ["O", 0.4519, 0.9149, 0.1198], ["O", 0.7312, 0.7541, 0.3908], ["Ca", 0.5336, 0.351, 0.886], ["Ca", 0.3276, 0.6663, 0.7315], ["Al", 0.9359, 0.608, 0.0306], ["Ca", 0.1886, 0.6934, 0.9806], ["O", 0.8465, 0.532, 0.438], ["Ca", 0.5744, 0.4614, 0.1548], ["O", 0.3731, 0.3427, 0.5181], ["Ca", 0.5705, 0.8148, 0.2915], ["O", 0.142, 0.694, 0.7681], ["O", 0.0939, 0.3988, 0.7692], ["Al", 0.6569, 0.1953, 0.088], ["Al", 0.7919, 0.8514, 0.4807], ["O", 0.7769, 0.8057, 0.6209], ["Al", 0.8828, 0.3934, 0.4685], ["O", 0.3909, 0.7921, 0.3445], ["O", 0.3042, 0.5291, 0.3756], ["O", 0.5413, 0.8739, 0.5067], ["O", 0.1278, 0.9009, 0.3969], ["O", 0.8949, 0.7882, 0.8091], ["O", 0.582, 0.6502, 0.1876], ["O", 0.8751, 0.3166, 0.8139], ["Ca", 0.273, 0.8944, 0.251], ["O", 0.2427, 0.509, 0.6087], ["Al", 0.3982, 0.8285, 0.4893], ["Al", 0.3737, 0.3936, 0.3758], ["Al", 0.0512, 0.7991, 0.1806], ["Ca", 0.9119, 0.2465, 0.266], ["O", 0.0806, 0.9466, 0.1847], ["O", 0.6681, 0.432, 0.7541], ["Al", 0.5893, 0.0064, 0.4582], ["Ca", 0.3366, 0.2579, 0.0844], ["O", 0.2753, 0.1025, 0.6835], ["Al", 0.8123, 0.4258, 0.728], ["O", 0.5135, 0.1558, 0.1103], ["Al", 0.3897, 0.5364, 0.9674], ["O", 0.6615, 0.3319, 0.029], ["O", 0.4252, 0.416, 0.0423], ["O", 0.0107, 0.3732, 0.3931], ["Al", 0.1455, 0.4559, 0.8984], ["Ca", 0.9999, 0.5491, 0.3179], ["O", 0.2707, 0.5345, 0.8804], ["Al", 0.0572, 0.0109, 0.3211], ["O", 0.7388, 0.9851, 0.4522], ["O", 0.5043, 0.3894, 0.3103], ["Ca", 0.6403, 0.8951, 0.724], ["O", 0.4867, 0.0142, 0.7424], ["O", 0.2739, 0.3044, 0.3113], ["Ca", 0.3574, 0.6431, 0.2294], ["O", 0.6987, 0.0895, 0.9921], ["Ca", 0.8321, 0.4001, 0.9965], ["O", 0.0611, 0.15, 0.9216], ["Ca", 0.8542, 0.1214, 0.533], ["O", 0.563, 0.0159, 0.3096], ["Al", 0.8032, 0.6674, 0.8064], ["O", 0.2935, 0.8654, 0.778], ["Ca", 0.2289, 0.2195, 0.8194], ["Al", 0.1462, 0.84, 0.7777], ["O", 0.3701, 0.6618, 0.0402], ["O", 0.0535, 0.5484, 0.9682], ["O", 0.6626, 0.6753, 0.7527], ["Ca", 0.7648, 0.0124, 0.2592], ["O", 0.9034, 0.3804, 0.6159], ["O", 0.4724, 0.5388, 0.6615], ["O", 0.9392, 0.8536, 0.5101], ["O", 0.3323, 0.0787, 0.2383], ["Ca", 0.8772, 0.1121, 0.8706]]}, "structure_after_r2scan": {"lattice_angstrom": [[11.724, -0.048, -0.197], [-0.048, 12.009, -0.183], [-0.197, -0.183, 11.733]], "sites_fractional": [["O", 0.0365, 0.1985, 0.6195], ["O", 0.1063, 0.8699, 0.9266], ["O", 0.8029, 0.272, 0.4359], ["Ca", 0.057, 0.5694, 0.6675], ["Al", 0.0707, 0.2455, 0.0336], ["O", 0.8871, 0.5455, 0.1452], ["O", 0.3258, 0.1309, 0.9554], ["Al", 0.4667, 0.0417, 0.194], ["Ca", 0.1444, 0.0229, 0.5645], ["Al", 0.2503, 0.6041, 0.4933], ["O", 0.9729, 0.7462, 0.2956], ["Al", 0.9588, 0.8483, 0.9403], ["Al", 0.3526, 0.9791, 0.6958], ["O", 0.7119, 0.8678, 0.1356], ["Al", 0.5808, 0.5562, 0.76], ["O", 0.1448, 0.1226, 0.3814], ["Al", 0.3647, 0.4292, 0.6443], ["Ca", 0.781, 0.6983, 0.211], ["Al", 0.9915, 0.3041, 0.712], ["Al", 0.0441, 0.7858, 0.4294], ["O", 0.5164, 0.561, 0.892], ["O", 0.7319, 0.1898, 0.2194], ["O", 0.8594, 0.5727, 0.7061], ["O", 0.8382, 0.0128, 0.7054], ["Al", 0.9087, 0.8835, 0.6796], ["Ca", 0.7309, 0.6313, 0.5385], ["O", 0.871, 0.9552, 0.9781], ["O", 0.9685, 0.7513, 0.0551], ["O", 0.3886, 0.3312, 0.7523], ["O", 0.9279, 0.0608, 0.338], ["O", 0.9363, 0.2782, 0.0777], ["Al", 0.2271, 0.1698, 0.2719], ["O", 0.1747, 0.3429, 0.9925], ["Ca", 0.1779, 0.0302, 0.0167], ["Ca", 0.6235, 0.2497, 0.3704], ["O", 0.1435, 0.1786, 0.1466], ["Ca", 0.4813, 0.0227, 0.9366], ["Ca", 0.1552, 0.2957, 0.4867], ["O", 0.3243, 0.9365, 0.5525], ["O", 0.1822, 0.7271, 0.1755], ["O", 0.8119, 0.6057, 0.9319], ["O", 0.341, 0.7077, 0.5524], ["O", 0.0589, 0.913, 0.6952], ["O", 0.6257, 0.8775, 0.9084], ["Ca", 0.5426, 0.7551, 0.0275], ["Al", 0.7247, 0.9397, 0.0052], ["Ca", 0.4413, 0.1872, 0.6295], ["O", 0.5742, 0.1403, 0.5122], ["O", 0.1064, 0.6574, 0.4734], ["O", 0.4478, 0.9174, 0.112], ["O", 0.7331, 0.7533, 0.3869], ["Ca", 0.5335, 0.3591, 0.8871], ["Ca", 0.3332, 0.6678, 0.7357], ["Al", 0.9326, 0.6085, 0.0228], ["Ca", 0.1859, 0.6917, 0.9785], ["O", 0.8387, 0.5233, 0.4301], ["Ca", 0.5831, 0.4632, 0.1666], ["O", 0.3642, 0.3411, 0.5189], ["Ca", 0.5703, 0.8124, 0.2928], ["O", 0.1496, 0.6997, 0.7712], ["O", 0.1006, 0.3909, 0.7691], ["Al", 0.6551, 0.1946, 0.091], ["Al", 0.7941, 0.852, 0.48], ["O", 0.7809, 0.8053, 0.6191], ["Al", 0.8832, 0.3909, 0.4664], ["O", 0.3912, 0.786, 0.3446], ["O", 0.3018, 0.5261, 0.3763], ["O", 0.5412, 0.8773, 0.5106], ["O", 0.1304, 0.8989, 0.395], ["O", 0.8961, 0.7915, 0.8109], ["O", 0.5841, 0.6503, 0.1858], ["O", 0.8749, 0.3208, 0.8103], ["Ca", 0.2767, 0.8881, 0.2456], ["O", 0.2382, 0.5103, 0.6089], ["Al", 0.397, 0.8258, 0.4913], ["Al", 0.3739, 0.3943, 0.3782], ["Al", 0.0518, 0.7942, 0.1817], ["Ca", 0.9175, 0.2376, 0.2644], ["O", 0.0839, 0.9398, 0.1818], ["O", 0.6699, 0.4359, 0.7567], ["Al", 0.5883, 0.0067, 0.46], ["Ca", 0.3402, 0.2681, 0.0922], ["O", 0.2757, 0.1046, 0.6814], ["Al", 0.8148, 0.4328, 0.7272], ["O", 0.5121, 0.1602, 0.1227], ["Al", 0.3927, 0.5419, 0.9697], ["O", 0.6601, 0.3283, 0.033], ["O", 0.4291, 0.4266, 0.0483], ["O", 0.0115, 0.3736, 0.3913], ["Al", 0.1461, 0.4517, 0.9022], ["Ca", 0.9937, 0.5472, 0.317], ["O", 0.2696, 0.5315, 0.8822], ["Al", 0.0606, 0.0068, 0.3181], ["O", 0.7383, 0.983, 0.4537], ["O", 0.5088, 0.395, 0.3211], ["Ca", 0.6405, 0.8973, 0.7176], ["O", 0.4907, 0.0217, 0.7396], ["O", 0.2824, 0.3007, 0.3009], ["Ca", 0.3539, 0.6355, 0.2286], ["O", 0.6894, 0.0851, 0.9949], ["Ca", 0.8308, 0.3987, 0.9974], ["O", 0.0631, 0.1493, 0.9165], ["Ca", 0.858, 0.1186, 0.5347], ["O", 0.5607, 0.011, 0.3095], ["Al", 0.8014, 0.673, 0.8004], ["O", 0.3004, 0.8759, 0.7855], ["Ca", 0.2287, 0.2195, 0.8204], ["Al", 0.1524, 0.8442, 0.784], ["O", 0.3694, 0.668, 0.0401], ["O", 0.0488, 0.5463, 0.9602], ["O", 0.6594, 0.6767, 0.7422], ["Ca", 0.7605, 0.0114, 0.2598], ["O", 0.9093, 0.3889, 0.6158], ["O", 0.468, 0.5353, 0.6625], ["O", 0.9433, 0.8598, 0.5098], ["O", 0.3279, 0.0713, 0.2361], ["Ca", 0.8749, 0.1141, 0.8761]]}, "run_times": ["r²SCAN and HSE06 on the channel's crystal in our DFT code (8 atoms): 26 s on 16 vCPUs (Intel Xeon).", "melt and quench of the insulator on the channel with PET-MAD, 10 runs (230 atoms): 615 to 1,868 s each on 16 vCPUs (AMD EPYC, Intel Xeon).", "r²SCAN relaxation of the stack in our DFT code, 10 runs (230 atoms): 117 to 334 s each on 16 vCPUs (AMD EPYC, Intel Xeon).", "melt, quench and vibrations of the glass with PET-MAD, on its energy's gradient, 6 runs (117 atoms): 3,481 to 6,362 s each on 4 vCPUs (AMD EPYC).", "r²SCAN relaxation of the glass in our DFT code, 6 runs (117 atoms): 161 to 256 s each on 16 vCPUs (AMD EPYC, Intel Xeon).", "levels of the glass in our DFT code, once with HSE06 and twice with dielectric-dependent PBE0, 6 runs (117 atoms): 196 to 390 s each on 16 vCPUs (AMD EPYC, Intel Xeon)."]}